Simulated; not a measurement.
{"formula": "K4(O2)6Cl", "space_group": "Im-3", "property": "magnetic ground state among collinear orders", "method": {"name": "r²SCAN", "program": "dft", "known_error": "On insulators without a U in our tests, it told rightly whether a magnet has a net moment or is an antiferromagnet in 124 of 135, missed measured ordered moments by 0.4 μB on average, and gave an order to 9 of 22 that really have none. Its competing phases and elements may have used any of our builds. Put on one zero, their energies agreed within 0.13 meV per atom in nine of ten, but about one magnetic run in fifty ended in another state."}, "notes": ["The moments are spins alone, and a site's is that within a sphere whose radius is about 0.4 of its atom's shortest bond."], "caution": "Some of these results are doubtful; see the notes after them.", "structure": {"cell": {"a": 8.357}, "sites": [["K", "8c", 0.25, 0.25, 0.25], ["Cl", "2a", 0, 0, 0], ["O", "24g", 0, 0.1216, 0.4246]], "relaxed_in": "r²SCAN", "starting_structure": "a calculated one from the Alexandria database"}, "values": {"magnetic_order": "ferrimagnetic", "kind_of_order_is_decided_in_this_method": false, "net_moment_μB_per_formula_unit": 1.0, "magnetisation_T": 0.04, "site_moments_μB": {"O": [0.16, -0.16]}, "list_of_orders": [{"order": "spins opposed in none of the O–O pairs at 2.03 Å and all at 3.25 Å", "energy_meV_per_magnetic_atom": -0.6}, {"order": "the ground state's order (spins opposed in none of the O–O pairs at 2.03 Å and 2/3 at 3.25 Å)", "energy_meV_per_magnetic_atom": -0.4}, {"order": "spins opposed in none of the O–O pairs at 2.03 Å and 1/3 at 3.25 Å", "energy_meV_per_magnetic_atom": -0.1}, {"order": "parallel spins", "energy_meV_per_magnetic_atom": 0}]}, "ground_state": {"method": "r²SCAN", "program": "dft", "energy_above_hull_meV_per_atom": 51}, "notes_on_the_results": {"notes": ["By their coarse meshes of k-points, the list's energies can be several meV off.", "The magnetic order is undecided, since the lowest states are too close to rank with confidence. One of them has opposed spins and no net moment, and the values are for another. Spins are parallel out to 2.39 Å, and opposed in 2/3 of the O–O pairs at 3.25 Å and in 2/3 at 3.62 Å.", "No state is clearly lower than this one, of those found from 11 collinear starts. The list's distances and energies, per O, are from rougher runs with fewer k-points, on the structure relaxed from parallel spins. With the two compared states relaxed and with the full k-points, this state lies 0.4 meV per O below parallel spins. The gap depends on the order: in r²SCAN and on the same k-points, another state, with opposed spins and no net moment, has a gap that is 0.31 eV wider. In the rougher runs, an opposed order at −0.6 meV per O has a gap in r²SCAN that is 0.41 eV wider than parallel spins'. The list leaves out further states, from +20 up.", "Where a spin is spread over several atoms, as here, the gap in r²SCAN was typically about half of HSE06's in our tests."]}}